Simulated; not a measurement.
{"formula": "Y3MgSc3Se8", "space_group": "R-3m", "property": "orbital make-up of the electronic states", "method": {"name": "r²SCAN, with Löwdin's projections of the states", "program": "our DFT code", "known_error": "In our tests on 61 crystals, our DFT code and VASP agreed within 0.05 eV on a centre and 1 point on a share nine times in ten, but another choice of orbitals often changes a share by 10 to 60% of itself, and typically moves a centre by 0.1 eV, or by 0.3 for an early metal's d and 0.7 for a metal's p."}, "notes": ["Our DFT code projects the states on free atoms' orbitals, made orthogonal by Löwdin's method, and our own script averages over energy, so counts and shares are approximate.", "A shell's centre is the mean energy of the middle 80% of its filled states, over all its element's atoms, and its marks are the means around their 10% and 90% points. Its count includes its share of the bonds, so a formally empty shell has one too.", "Energies are from the Fermi level, and states are counted down to −17 eV. A shell may have gaps between its marks, so its centre is a mean and needn't be a level. Weight in a distant band can pull a mark far out, and the centre too.", "Densities of states are of both spins, and are converged to about 5%, except beside narrow peaks and in dips. Those at the Fermi level are averaged over about 0.1 eV, so beside a steep edge they take in its tail.", "The rest of the states lies in shells that aren't named, such as most elements' outer s, or in no orbital, as between the atoms. Most metals' empty p shells aren't projected on, so their neighbours' counts and shares take in part of that weight.", "The d shells of Y and Sc are wide enough to take in part of the neighbours' states, so their weight in the filled states and at the Fermi level can be too high.", "These states are calculated without spin–orbit coupling, which would split Se 4p."], "values": {"filled_shells": {"Y 4d": {"electrons_per_atom": 2.1, "centre_eV": null, "lower_mark_eV": null, "upper_mark_eV": -0.5}, "Sc 3d": {"electrons_per_atom": 1.8, "centre_eV": -3.43, "lower_mark_eV": null, "upper_mark_eV": -0.3}, "Se 4p": {"electrons_per_atom": 4.8, "centre_eV": -4.66, "lower_mark_eV": -6.1, "upper_mark_eV": -3.1}}, "states_at_the_fermi_level_per_eV_per_atom": 0.29, "mean_states_per_eV_per_atom_in_ranges_from_the_fermi_level": {"−1.5 to 0 eV": 0.18, "−0.3 to 0 eV": 0.26, "0 to 0.3 eV": 0.31, "0 to 1.5 eV": 0.89}, "shares_at_the_fermi_level_percent": {"Sc 3d": 57, "Y 4d": 28, "Se 4p": 8, "the rest": 7}, "states_at_the_fermi_level_per_eV_per_atom_of_its_element": {"Y 4d": 0.4, "Sc 3d": 0.82, "Se 4p": 0.046}}, "structure": {"cell": {"a": 7.879, "c": 19.471}, "sites": [["Y", "9d", 0.5, 0, 0.5], ["Mg", "3a", 0, 0, 0], ["Sc", "9e", 0.5, 0, 0], ["Se", "6c", 0, 0, 0.255], ["Se", "18h", 0.166, 0.834, 0.5879]], "relaxed_in": "r²SCAN", "starting_structure": "a calculated one from the Alexandria database"}, "ground_state": {"method": "r²SCAN", "program": "our DFT code", "energy_above_hull_meV_per_atom": 24, "magnetic_order": "none"}, "notes_on_the_results": {"notes": ["Part of Y 4d lies far down, among the s bands, which pull its lower mark down to −11.9 eV, and can pull its centre too, which comes out at −4.42 eV, so neither is given as a value.", "Part of Sc 3d lies far down, among the s bands, which pull its lower mark down to −8.9 eV, so that isn't given as a value.", "Within 1.5 eV of the Fermi level the density of states, per eV and atom and averaged over about 0.1 eV, is highest (1.57) at +1.40 eV. Unaveraged, it is under 0.002, as in a gap or a very light band, from about −2.57 to −1.42 eV."]}, "run_times": {"this_property": ["Our DFT code, r²SCAN single point with density of states (15 atoms, 6×6×6 k-mesh, 10×10×10 k-mesh for the density of states): 39 s on 16 vCPUs (Intel Xeon)."]}}